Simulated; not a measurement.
{"formula": "CsHgNiCl6", "space_group": "C2", "property": "effective masses", "method": {"name": "r²SCAN+U+rVV10 without spin–orbit coupling or phonons, as the bare bands' conductivity masses, averaged over each edge's carriers at 300 K", "program": "The DFT code and BoltzTraP2 26.3.1"}, "notes": ["A carrier's mass is the harmonic mean over directions.", "The distance to the next band is the least at one k-point, among the states within 0.1 eV of the edge.", "The masses are averaged over magnetic domains.", "Spin–orbit coupling on its heavy atoms can change the masses markedly.", "The moments are held in their order, which a real crystal may have lost at 300 K. Another order, even of nearly the same energy, can halve or double a heavy mass.", "Values are capped at 50 mₑ. A heavier mass is only rough, and the interpolation's noise can make it far too light.", "These masses can depend strongly on the U, and with the same U two codes differed by a quarter in one of our tests. Real carriers in such a crystal may hop as small polarons, which are left out.", "The remaining notes are on the crystal's structure and ground state.", "The ground state's two gaps alone don't show whether spin–orbit coupling has inverted the bands.", "In our tests on five chlorides and bromides, the gap in r²SCAN with a U was up to 1.5 eV too narrow.", "r²SCAN+U+rVV10 can choose the wrong magnetic order, or give one to a crystal that really has none."], "caution": "Some of these results are doubtful; see the notes after them.", "values": {"electron_mass_mₑ": 18, "electron_masses_by_direction_mₑ": {"along b": 9.5, "along a": 19, "normal to the ab plane": "over 50"}, "electron_density_of_states_mass_mₑ": 9.4, "effective_density_of_conduction_states_at_300_K_per_cm3": 7.2e+20, "distance_to_the_next_conduction_band_of_its_spin_eV": 2.98, "hole_mass_mₑ": 14, "hole_masses_by_direction_mₑ": {"along a": 7.3, "along b": 16, "normal to the ab plane": "over 50"}, "hole_density_of_states_mass_mₑ": 14, "effective_density_of_valence_states_at_300_K_per_cm3": 1.3e+21, "distance_to_the_next_valence_band_of_its_spin_eV": 0.01}, "structure": {"cell": {"a": 6.715, "b": 10.731, "c": 7.775, "beta": 92.65}, "sites": [["Cs", "2a", 0, 0, 0], ["Hg", "2b", 0, 0.6797, 0.5], ["Ni", "2b", 0, 0.336, 0.5], ["Cl", "4c", 0.1303, 0.4976, 0.6824], ["Cl", "4c", 0.1626, 0.1987, 0.6931], ["Cl", "4c", 0.2055, 0.8335, 0.6754]], "relaxed_in": "r²SCAN+U+rVV10 (U = 2.4 eV on Ni)", "starting_structure": "a calculated one from the Alexandria database"}, "ground_state": {"method": "r²SCAN+U+rVV10", "program": "dft", "energy_above_hull_meV_per_atom": 130, "magnetic_order": "antiferromagnetic", "kind_of_order_is_decided_in_this_method": false}, "notes_on_the_results": {"notes": ["Electrons: 9.54 mₑ along b, 18.9 along a and 130 normal to the ab plane, with a harmonic mean of 18.1. Their density-of-states mass, with all bands and valleys, is 9.41 mₑ. At the edge's own wavevector, the next band of its spin lies 3.06 eV higher. Among the states within 0.1 eV of the edge, that vertical distance falls to about 2.98 eV.", "Holes: 7.32 mₑ along a, 16.4 along b and 68 normal to the ab plane, with a harmonic mean of 14.1. Their density-of-states mass, with all bands and valleys, is 14.1 mₑ. At the edge's own wavevector, the next band of its spin lies 0.08 eV lower. Among the states within 0.1 eV of the edge, that vertical distance falls to about 0.01 eV.", "The gap of these bands, 0.30 eV, is well under HSE06's, 0.77, but HSE06 can overstate the gaps of such compounds, so either may be the nearer.", "The real crystal may be a metal, without these band edges.", "The magnetic cell is twice as large as the crystal's primitive cell. That folds the bands, so the next band can be the same one, brought from another wavevector.", "The remaining notes are on the crystal's structure and ground state.", "The magnetic order is undecided, since the lowest states are too close to rank with confidence.", "The gap depends on the order: in r²SCAN+U+rVV10 and on the same k-points, another state, with a net moment of 1.0 μB per formula unit, has a gap that is 0.11 eV narrower."], "on_the_method": {"known_error": "We have no test on magnets or on bands as narrow as its electrons' and holes', whose masses depend strongly on the functional and the U, and whose real carriers often hop as small polarons."}}, "run_times": {"this_property": ["r²SCAN+U+rVV10 single point with band energies, 6 runs (18 atoms, 90 k-points, spin-polarised): from 2.1 min (bands at 1 k-point) to 6.8 min (bands at 320 k-points) on 16 vCPUs (AMD EPYC), summing to 23 min.", "BoltzTraP2, band interpolation and Boltzmann transport (18 atoms, 16 bands, 341 irreducible k-points): 7 s on 4 vCPUs (AMD EPYC).", "Together these used 6.2 vCPU-hours."]}}